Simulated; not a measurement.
{"formula": "Rh3Te2", "space_group": "P2_1/m", "property": "electric field gradients and quadrupole couplings", "method": {"name": "r²SCAN", "program": "dft", "known_error": "In our tests on 74 crystals, 83 quadrupole couplings of various elements lay typically 10% from the measured ones, and within 25% four times in five, though small ones can be far off."}, "notes": ["The gradients are for atoms at rest. Vzz is the tensor's principal value of largest size. A site's number counts its element's sites in the structure's order.", "Spin–orbit coupling is left out, which can move the gradients at and beside Te. In our tests it moved some heavy elements' by next to nothing, and Bi's in Bi₂Se₃ by over half."], "caution": "Some of these results are doubtful; see the notes after them.", "values": {"sites": {"Rh1": {"Vzz_1e21_V_per_m2": 1.92, "asymmetry": 0.83, "Vzz_axis": "at 54° to its shortest bond (to Te)"}, "Rh2": {"Vzz_1e21_V_per_m2": -2.82, "asymmetry": 0.49, "Vzz_axis": "at 14° to its shortest bond (to Te)"}, "Rh3": {"Vzz_1e21_V_per_m2": 2.66, "asymmetry": 0.89, "Vzz_axis": "at 48° to its shortest bond (to Te)"}, "Te1": {"Vzz_1e21_V_per_m2": -9.22, "asymmetry": 0.25}, "Te2": {"Vzz_1e21_V_per_m2": -20.8, "asymmetry": 0.12}}}, "structure": {"cell": {"a": 6.401, "b": 3.951, "c": 7.974, "beta": 95.45}, "sites": [["Rh", "2e", 0.0026, 0.25, 0.1264], ["Rh", "2e", 0.345, 0.25, 0.9005], ["Rh", "2e", 0.9959, 0.25, 0.627], ["Te", "2e", 0.7322, 0.25, 0.8602], ["Te", "2e", 0.7341, 0.25, 0.3561]], "relaxed_in": "r²SCAN", "starting_structure": "a calculated one from the Alexandria database"}, "ground_state": {"method": "r²SCAN", "program": "dft", "energy_above_hull_meV_per_atom": 9, "magnetic_order": "none"}, "notes_on_the_results": {"notes": ["By Löwdin's projections, Rh1's d orbitals hold 8.45 electrons, and dxy + dx²−y² − (dxz + dyz)/2 − dz² is −0.04, with z along the axis of Vzz; Rh2's d orbitals hold 8.55 electrons, and dxy + dx²−y² − (dxz + dyz)/2 − dz² is +0.06, with z along the axis of Vzz; Rh3's d orbitals hold 8.45 electrons, and dxy + dx²−y² − (dxz + dyz)/2 − dz² is −0.06, with z along the axis of Vzz. These counts move charge from anions to cations, so they compare only between sites with like neighbours, and to about 0.03 electron. A positive imbalance makes Vzz more positive, but uneven p orbitals, which aren't counted, often outweigh it.", "At Te1 and Te2, a coarser mesh of k-points may change the gradient by up to a quarter, or by 0.04 × 10²¹ V/m² where it is small.", "Where the asymmetry is near 1, Vzz's sign and axis say little."]}, "run_times": {"this_property": ["r²SCAN single point with electric field gradients, 2 runs (10 atoms): 17 s (880 k-points) and 39 s (2,002 k-points) on 16 vCPUs (AMD EPYC).", "r²SCAN single point (10 atoms, 448 k-points): 18 s on 16 vCPUs (AMD EPYC).", "Together these used 20 vCPU-minutes."]}}